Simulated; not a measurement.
{"formula": "SrZnO2", "space_group": "Pnma", "property": "pair of antisites", "of": {"defect": "Sr and Zn on each other's sites", "charge": 0}, "method": {"name": "r²SCAN supercell, relaxed in a fixed cell", "program": "dft", "known_error": "It wasn't checked against measurement; in seven tests a larger cell changed it by up to 0.34 eV, and may change it by more where the two atoms aren't neighbours or leave their sites."}, "notes": ["Two nearby atoms of unlike elements, from among Sr and Zn, were exchanged in a supercell of 96 atoms that repeats every 11.6 Å, and all atoms were relaxed in the fixed cell.", "Only the neutral defect was calculated, though in a crystal with a gap a charged one may cost less.", "The remaining notes are on the crystal's structure and ground state.", "The gap in r²SCAN is typically 20 to 30% too narrow, by our tests."], "caution": "The crystal's structure or ground state is in some doubt; see the notes after the results.", "structure": {"cell": {"a": 5.818, "b": 3.337, "c": 11.331}, "sites": [["Sr", "4c", 0.1924, 0.25, 0.1311], ["Zn", "4c", 0.2935, 0.25, 0.8689], ["O", "4c", 0.049, 0.25, 0.7418], ["O", "4c", 0.2619, 0.25, 0.4585]], "relaxed_in": "r²SCAN", "starting_structure": "a measured one from the Crystallography Open Database"}, "values": {"energy_to_exchange_two_nearby_atoms_eV": 2.64}, "ground_state": {"method": "r²SCAN", "program": "dft", "energy_above_hull_meV_per_atom": 0, "magnetic_order": "none"}, "notes_on_the_results": {"notes": ["The cheapest pair is Sr–Zn (3.03 Å), whose exchange takes 2.64 eV.", "The mean distance to the atoms that were nearest to each site goes from 2.61 to 2.68 Å with Zn on Sr's site and from 1.98 to 2.38 Å with Sr on Zn's site. The distances that shorten by 0.4 Å or more, to under 3.6 Å, are 1 O–Sr from 3.35 to 2.61 Å, 2 Zn–Zn from 3.17 to 2.55 Å, 2 Sr–Zn from 3.97 to 3.44 Å, 4 O–Zn from 2.59 to 2.08 Å, 2 Sr–Zn from 4.17 to 3.50 Å and 1 O–Zn from 3.73 to 2.78 Å. Besides, 1 Zn and 1 Sr move by 0.7 to 1.0 Å.", "The crystal's gap in r²SCAN is 2.78 eV, and the swap leaves no level deep in it, and no free electrons or holes.", "A learned potential (PET-OMat) gave DFT its first guesses, and found no other low minimum by pushing the atoms around this pair, leaving aside any in which it goes back. Also relaxed: Sr–Zn (3.42 Å) from a pushed guess, 0.19 eV higher; Sr–Zn (3.42 Å) from its first guess, 0.34 eV higher; Sr–Zn (3.28 Å), 0.48 eV higher; Sr–Zn (3.17 Å), 0.61 eV higher.", "The remaining notes are on the crystal's structure and ground state.", "Learned potentials relaxed some other structures of this formula and put them higher, and DFT didn't calculate them, so one may still be lower."]}, "run_times": {"this_property": ["The learned potential PET-OMat, relaxations of a supercell with an antisite pair (96 atoms, 4 defect positions): 63 s on 16 vCPUs (Intel Xeon).", "r²SCAN relaxation in a fixed cell, 7 runs (96 atoms, 4 k-points): from 1.8 min (5 steps) to 4.0 min (6 steps) on 16 vCPUs, summing to 18 min.", "r²SCAN single point, 13 runs (96 atoms): from 62 s (16 k-points) to 3.2 min (4 k-points, spin-polarised) on 16 vCPUs, summing to 21 min.", "r²SCAN single point, 2 runs (16 atoms): 9 s (24 k-points) and 22 s (96 k-points) on 4 vCPUs (Intel Xeon).", "Together these used 11 vCPU-hours.", "Its runs, timed or not, include those on the perfect crystal."]}}